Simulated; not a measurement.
{"formula": "LaIn3", "space_group": "Pm-3m", "property": "sound speeds, the Debye temperature, and rough estimates of the thermal conductivity", "method": {"name": "Christoffel's equation for sound, starting from the crystal as relaxed in revTPSS", "program": "VASP 6.6.1", "run_in": "revTPSS", "by_quantity": ["Debye temperature, longitudinal speed of sound, transverse speed of sound: revTPSS, from the elastic constants"], "in_general": "The elastic constants, from strained cells in the ground state's own method, give the speeds and the Debye temperature. Cahill's model gives the conductivity of a glass, and Slack's formula a rough one for the crystal, with no scattering calculated and the anharmonicity guessed from Poisson's ratio. In our test on 51 measured crystals, with r²SCAN's elastic constants, Slack's was typically off by a factor of 2.6, either way. The ground state's own program gives the stresses. Our own scripts fit the elastic constants to them, and apply the published formulas."}, "values": {"longitudinal_sound_speed_of_a_polycrystal_in_km/s": 3.68, "shear_sound_speed_of_a_polycrystal_in_km/s": 2.09, "Debye_mean_of_the_sound_speeds_in_km/s": 2.32, "highest_sound_speed_in_any_direction_in_km/s": 3.76, "lowest_sound_speed_in_any_direction_in_km/s": 1.94, "acoustic_impedance_of_a_polycrystal_in_MRayl": 28.4, "Debye_temperature_from_the_elastic_constants_in_K": 233, "least_lattice_thermal_conductivity_at_300_K_by_Cahill's_model_in_W/(m_K)": 0.48, "lattice_thermal_conductivity_at_300_K_by_Slack's_formula_in_W/(m_K)": null}, "structure": {"cell": {"a": 4.701}, "sites": [["La", "1a", 0, 0, 0], ["In", "3c", 0, 0.5, 0.5]], "relaxed_in": "revTPSS", "starting_structure": "a calculated one from the Materials Project"}, "notes_on_the_results": {"notes": ["Sound, from the elastic constants by VASP's revTPSS: in a polycrystal 3.68 km/s lengthwise and 2.09 in shear, from a bulk modulus of 59.6 GPa, a shear modulus of 33.6 GPa and a density of 7.73 g/cm³. Its acoustic impedance is 28.4 MRayl.", "The three waves' speeds in km/s are 3.57, 2.19 and 2.19 along a. Over all directions they range from 1.94 to 3.76.", "Debye temperature: 233 K, from a mean speed of 2.32 km/s, which is over the single crystal's directions and weights the slowest waves most.", "Cahill's model gives 0.48 W/(m K) at 300 K for the conductivity that its lattice would have as a glass, which is roughly the least that it could have.", "In revTPSS it is a metal, whose electrons carry and scatter heat, so Slack's estimate is left out."]}, "run_times": {"this_calculation": ["The learned potential PET-OMat, finite-difference Hessian to precondition DFT's relaxation, 2 runs (4 atoms): 1 s each on 4 vCPUs (AMD EPYC).", "VASP, revTPSS relaxation in a fixed cell for the elastic constants, 2 runs (4 atoms, 16×16×16 k-mesh, 1 step): 6.0 to 6.2 min each on 32 vCPUs (AMD EPYC).", "Together these used 6.5 vCPU-hours."]}}